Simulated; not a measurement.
{"formula": "CdZn4Te5", "space_group": "P3m1", "property": "relaxed structure and formation energy", "method": {"name": "r²SCAN+rVV10", "program": "dft", "known_error": "On compounds with a large volume per atom in our tests, it missed measured formation enthalpies by 0.06 eV per atom and volumes by 1.7% on average. Its competing phases and elements may have used any of our builds. Put on one zero, their energies agreed within 0.13 meV per atom in nine of ten, but about one magnetic run in fifty ended in another state."}, "notes": ["A learned potential took the relaxation's first steps, and DFT finished it. No distortion of lower symmetry was looked for, except any that an order of spins or orbitals brings, so the crystal may be unstable against one.", "The values with spin–orbit coupling rest on a further run, with no atom moved. All the others leave it out.", "The hull is built from a list of measured and predicted phases of these elements, in the same method. Most of those were relaxed by a learned potential and then loosely by DFT, which in a few left the potential's cell as it was.", "A label such as Cd1 counts that element's sites, in the structure's order.", "The formation energy is relative to hcp Cd, hcp Zn and trigonal Te.", "Our list of phases has no other structure of this formula, so none was compared.", "The gap in r²SCAN+rVV10 is typically 20 to 30% too narrow, by our tests.", "With spin–orbit coupling a gap in r²SCAN+rVV10 is usually too narrow, so it needn't be nearer the real one than the gap without."], "caution": "Some of these results are doubtful; see the notes after them.", "structure": {"cell": {"a": 4.34, "c": 35.983}, "sites": [["Cd", "1a", 0, 0, 0], ["Cd", "1a", 0, 0, 0.2073], ["Zn", "1a", 0, 0, 0.4069], ["Zn", "1a", 0, 0, 0.602], ["Zn", "1a", 0, 0, 0.7971], ["Zn", "1b", "1/3", "2/3", 0.1017], ["Zn", "1b", "1/3", "2/3", 0.3093], ["Zn", "1b", "1/3", "2/3", 0.5044], ["Zn", "1b", "1/3", "2/3", 0.6995], ["Zn", "1b", "1/3", "2/3", 0.8944], ["Te", "1a", 0, 0, 0.0779], ["Te", "1a", 0, 0, 0.2852], ["Te", "1a", 0, 0, 0.4802], ["Te", "1a", 0, 0, 0.6754], ["Te", "1a", 0, 0, 0.8705], ["Te", "1b", "1/3", "2/3", 0.1748], ["Te", "1b", "1/3", "2/3", 0.3827], ["Te", "1b", "1/3", "2/3", 0.5778], ["Te", "1b", "1/3", "2/3", 0.7729], ["Te", "1b", "1/3", "2/3", 0.9675]], "relaxed_in": "r²SCAN+rVV10", "before_relaxation": {"source": "a calculated one from the Alexandria database", "space_group": "P3m1", "cell": {"a": 4.414, "c": 36.49}, "sites": [["Cd", "1a", 0, 0, 0], ["Cd", "1a", 0, 0, 0.2071], ["Zn", "1a", 0, 0, 0.4068], ["Zn", "1a", 0, 0, 0.6021], ["Zn", "1a", 0, 0, 0.7973], ["Zn", "1b", "1/3", "2/3", 0.1019], ["Zn", "1b", "1/3", "2/3", 0.3091], ["Zn", "1b", "1/3", "2/3", 0.5044], ["Zn", "1b", "1/3", "2/3", 0.6997], ["Zn", "1b", "1/3", "2/3", 0.8947], ["Te", "1a", 0, 0, 0.078], ["Te", "1a", 0, 0, 0.2851], ["Te", "1a", 0, 0, 0.4803], ["Te", "1a", 0, 0, 0.6756], ["Te", "1a", 0, 0, 0.8709], ["Te", "1b", "1/3", "2/3", 0.1752], ["Te", "1b", "1/3", "2/3", 0.3827], ["Te", "1b", "1/3", "2/3", 0.5779], ["Te", "1b", "1/3", "2/3", 0.7732], ["Te", "1b", "1/3", "2/3", 0.9681]]}}, "values": {"formation_energy_eV_per_atom": -0.512, "energy_above_hull_meV_per_atom": 18, "cohesive_energy_eV_per_atom": 2.57, "band_gap_eV": 1.42, "gap_is_direct": true, "least_direct_gap_eV": 1.42, "density_g_per_cm3": 5.73, "volume_Å3_per_atom": 29.35, "magnetic_order": "none", "formation_energy_with_spin_orbit_eV_per_atom": -0.504, "band_gap_with_spin_orbit_eV": 1.15, "least_direct_gap_with_spin_orbit_eV": 1.15, "dimensions_of_bonding": 3, "is_polar": true, "nearest_neighbours_Å": {"Zn–Te": 2.63, "Cd–Te": 2.77}, "neighbours": {"Cd1 and Cd2": "4 Te at 2.77 to 2.80 Å [CdTe₄ tetrahedron, angles 103 to 115°]", "Zn1, Zn2, Zn3, Zn4, Zn5, Zn6, Zn7 and Zn8": "4 Te at 2.63 to 2.65 Å [ZnTe₄ tetrahedron]", "Te1 and Te2": "3 Zn at 2.65 Å and 1 Cd at 2.80 Å", "Te3, Te4, Te5, Te7, Te8 and Te9": "4 Zn at 2.64 to 2.65 Å", "Te6 and Te10": "1 Zn at 2.63 Å and 3 Cd at 2.77 Å"}, "lowest_mixture_of_other_formulas": [{"formula": "ZnTe", "space_group": "F-43m", "share_of_atoms": 0.8, "formation_energy_eV_per_atom": -0.534, "structure_is_from": "the Materials Project"}, {"formula": "CdTe", "space_group": "F-43m", "share_of_atoms": 0.2, "formation_energy_eV_per_atom": -0.517, "structure_is_from": "the Materials Project"}], "energy_above_that_mixture_meV_per_atom": 18}, "notes_on_the_results": {"notes": ["Through its 4 Te, each Cd shares corners with 6 Cd (Cd–Te–Cd 103°) and 6 Zn. Through its 4 Te, each Zn shares corners with 0 to 6 Cd and 6 to 12 Zn (Zn–Te–Zn 109 to 110°).", "The relaxed crystal is itself among the listed phases, one from Alexandria.", "No moments survive from a start with parallel spins.", "The band gap is direct, at Γ.", "Its band edges weren't searched for again with spin–orbit coupling, so its gap with that may be too wide."]}, "run_times": {"relaxation_and_ground_state": ["The learned potential PET-MAD, first guess at the structure, which DFT may not use (20 atoms): 11 s on 4 vCPUs (AMD EPYC).", "r²SCAN+rVV10 single point, 2 runs (20 atoms): 13 s (144 k-points) and 18 s (27 k-points, spin-polarised) on 16 vCPUs (AMD EPYC).", "r²SCAN+rVV10 single point (20 atoms, 25 k-points): 19 s on 4 vCPUs (AMD EPYC).", "r²SCAN+rVV10 relaxation (20 atoms, 27 k-points, 4 steps): 14 s on 16 vCPUs (AMD EPYC).", "r²SCAN+rVV10 single point with band energies (20 atoms, 27 k-points, bands at 26 k-points): 16 s on 16 vCPUs (AMD EPYC).", "r²SCAN+rVV10 single point with band energies (20 atoms, 27 k-points, bands at 6 k-points): 30 s on 4 vCPUs (AMD EPYC).", "r²SCAN+rVV10+SOC single point with band energies (20 atoms, 25 k-points, bands at 7 k-points): 35 s on 16 vCPUs (AMD EPYC).", "Together these used 30 vCPU-minutes."]}}